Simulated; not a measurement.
{"formula": "Ag3HBr4", "space_group": "P2_1", "property": "Bader charges", "method": {"name": "r²SCAN+rVV10, with Bader's analysis of the density", "program": "our DFT code", "known_error": "In our tests on over 100 crystals, our DFT code's and VASP's mean charges of an element differed by 0.01 e in the median, and by about 0.3 e at most, in perchlorates, where our DFT code's match a calculation with all the electrons."}, "notes": ["Sites are numbered by element in the order of the structure's list, and are given only where an element's atoms differ by 0.05 e or more.", "A Bader charge is not an oxidation state: in a salt it's usually smaller, and in an alloy it also counts how the atoms share the space.", "Our own script averages the atoms' charges, and gives any maximum of the density on a bond between two like atoms of a non-metal or metalloid to those atoms.", "The remaining notes are on the crystal's structure and ground state.", "r²SCAN+rVV10 puts Cu's and Ag's filled d levels too high, so such a compound's gap is typically 1 to 2 eV too narrow, and can close."], "caution": "The crystal's structure or ground state is in some doubt; see the notes after the results.", "values": {"mean_charges_e": {"Ag": 0.49, "H": 0.24, "Br": -0.43}, "charges_of_unlike_sites_e": {"Br1": -0.49, "Br2": -0.5, "Br3": -0.23, "Br4": -0.5}, "mean_basin_volumes_Å3": {"Ag": 20.7, "H": 4.5, "Br": 31.8}}, "structure": {"cell": {"a": 7.026, "b": 7.239, "c": 7.633, "beta": 93.42}, "sites": [["Ag", "2a", 0.1967, 0.0396, 0.4633], ["Ag", "2a", 0.2083, 0.5584, 0.446], ["Ag", "2a", 0.1604, 0.5, 1.0577], ["H", "2a", 0.4359, 0.259, 0.865], ["Br", "2a", 0.0639, 0.8161, 0.1882], ["Br", "2a", 0.0722, 0.7915, 0.6996], ["Br", "2a", 0.4382, 0.2406, 1.0596], ["Br", "2a", 0.4442, 0.2939, 0.5871]], "relaxed_in": "r²SCAN+rVV10", "starting_structure": "a calculated one from the Alexandria database"}, "ground_state": {"method": "r²SCAN+rVV10", "program": "our DFT code", "energy_above_hull_meV_per_atom": 58, "magnetic_order": "none"}, "notes_on_the_results": {"notes": ["The remaining notes are on the crystal's structure and ground state.", "The crystal's relaxation moved far from the starting structure."]}, "run_times": {"this_property": ["Our DFT code, r²SCAN+rVV10 single point with Bader charges (16 atoms, 120 k-points): 32 s on 16 vCPUs (Intel Xeon)."]}}